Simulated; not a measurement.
{"formula": "CuScHfS4", "space_group": "Imma", "property": "elastic stiffness", "method": {"name": "r²SCAN, from the stresses under strains of about 1% with the atoms relaxed, at 0 K", "program": "dft", "known_error": "In our tests of r²SCAN on semiconductors and insulators without moments, the bulk modulus was typically 6% from the measured one (167 crystals), and the shear modulus 4%, mostly too high (57)."}, "notes": ["The constants are the independent ones, in Voigt's notation, with x along a and y in the plane of a and b.", "The first three moduli are a polycrystal's, as Hill's means of Reuss's and Voigt's bounds, and they give the sound speeds and the Debye temperature. The hydrostatic bulk modulus is a single crystal's, in the limit of zero pressure. The minimum conductivity is Cahill's estimate of what vibrations alone would carry in the same solid fully disordered, at high temperature, and isn't the crystal's.", "An elastically stable crystal can still have unstable vibrations.", "The values leave out spin–orbit coupling.", "The remaining notes are on the crystal's structure and ground state.", "r²SCAN puts Cu's and Ag's filled d levels too high, so such a compound's gap is typically 0.6 to 1.1 eV too narrow, and can close."], "values": {"bulk_modulus_GPa": 85.9, "shear_modulus_GPa": 39.3, "young_modulus_GPa": 102, "poisson_ratio": 0.3, "elastically_stable": true, "elastic_constants_GPa": {"C11": 152, "C12": 49.0, "C13": 64.0, "C22": 135, "C23": 67.5, "C33": 126, "C44": 46.6, "C55": 47.8, "C66": 30.0}, "density_g_per_cm3": 4.92, "hydrostatic_bulk_modulus_GPa": 85.9, "bulk_modulus_bounds_GPa": [85.9, 86.0], "shear_modulus_bounds_GPa": [38.3, 40.4], "universal_anisotropy_index": 0.27, "bulk_over_shear_modulus": 2.18, "young_moduli_along_x_y_z_GPa": [118, 96.7, 80.4], "linear_compressibilities_along_x_y_z_per_TPa": [3.59, 4.17, 3.89], "longitudinal_sound_speed_km_per_s": 5.3, "transverse_sound_speed_km_per_s": 2.83, "mean_sound_speed_km_per_s": 3.16, "debye_temperature_K": 346, "minimum_lattice_thermal_conductivity_W_per_m_K": 0.83}, "structure": {"cell": {"a": 7.343, "b": 7.343, "c": 10.401}, "sites": [["Cu", "4e", 0, 0.25, 0.6202], ["Sc", "4a", 0, 0, 0], ["Hf", "4c", 0.25, 0.25, 0.25], ["S", "8h", 0, 0.0076, 0.2493], ["S", "8i", 0.2442, 0.25, 0.0066]], "relaxed_in": "r²SCAN", "starting_structure": "a calculated one from the Alexandria database"}, "ground_state": {"method": "r²SCAN", "program": "dft", "energy_above_hull_meV_per_atom": 0, "magnetic_order": "none"}, "run_times": {"this_property": ["r²SCAN relaxation in a fixed cell for the elastic constants, 6 runs (14 atoms, 9×9×9 k-mesh, 5 steps): 2.7 to 3.3 min each on 16 vCPUs (AMD EPYC), summing to 18 min."]}}